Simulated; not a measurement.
{"formula": "Li4In3RhO8", "space_group": "R-3m", "property": "relaxed structure and formation energy", "method": {"name": "r²SCAN", "program": "dft", "known_error": "On oxides and halides in our tests, it missed measured formation enthalpies by 0.07 eV per atom and volumes by 1% on average. Its competing phases and elements may have used any of our builds. Put on one zero, their energies agreed within 0.13 meV per atom in nine of ten, but about one magnetic run in fifty ended in another state."}, "notes": ["A learned potential took the relaxation's first steps, and DFT finished it. No distortion of lower symmetry was looked for, except any that an order of spins or orbitals brings, so the crystal may be unstable against one.", "The hull is built from a list of measured and predicted phases of these elements, in the same method. Most of those were relaxed by a learned potential and then loosely by DFT, which in a few left the potential's cell as it was.", "In our tests the cohesive energies of 22 transition metals missed by 0.4 eV per atom on average, and a compound carries its elements' errors in proportion.", "A label such as Li1 counts that element's sites, in the structure's order.", "The formation energy is relative to bcc Li, tetragonal In, fcc Rh and O₂ molecules.", "Our list of phases has no other structure of this formula, so none was compared.", "The gap of an oxide of Zn, Cd, In or tetravalent Sn in r²SCAN is often half the real one."], "caution": "Some of these results are doubtful; see the notes after them.", "values": {"formation_energy_eV_per_atom": -1.792, "energy_above_hull_meV_per_atom": 26, "cohesive_energy_eV_per_atom": 4.4, "band_gap_eV": 2.18, "density_g_per_cm3": 5.97, "volume_Å3_per_atom": 10.49, "magnetic_order": "none", "dimensions_of_bonding": 3, "is_polar": false, "nearest_neighbours_Å": {"Rh–O": 2.1, "In–O": 2.17, "Li–O": 2.2}, "neighbours": {"Li1": "6 O at 2.28 Å [LiO₆ octahedron]", "Li2": "6 O (4 at 2.20 and 2 at 2.21 Å) [LiO₆ octahedron, angles 87 to 93°]", "In": "6 O (2 at 2.17 and 4 at 2.18 Å) [InO₆ octahedron, angles 84 to 96°]", "Rh": "6 O at 2.10 Å [RhO₆ octahedron]", "O1": "3 In at 2.17 Å and 3 Li at 2.21 Å", "O2": "1 Rh at 2.10 Å, 2 In at 2.18 Å and 3 Li (2 at 2.20 and 1 at 2.28 Å)"}, "shortest_distances_of_other_pairs_Å": {"Li–In": 3.06, "Li–Rh": 3.06, "Li–Li": 3.13, "In–In": 3.13, "In–Rh": 3.13}, "lowest_mixture_of_other_formulas": [{"formula": "LiInO2", "space_group": "I4_1/amd", "share_of_atoms": 0.75, "formation_energy_eV_per_atom": -1.95, "structure_is_from": "the Materials Project"}, {"formula": "LiRhO2", "space_group": "R-3m", "share_of_atoms": 0.25, "formation_energy_eV_per_atom": -1.425, "structure_is_from": "the Materials Project"}], "energy_above_that_mixture_meV_per_atom": 26}, "structure": {"cell": {"a": 6.264, "c": 14.813}, "sites": [["Li", "3a", 0, 0, 0], ["Li", "9e", 0.5, 0, 0], ["In", "9d", 0.5, 0, 0.5], ["Rh", "3b", 0, 0, 0.5], ["O", "6c", 0, 0, 0.2474], ["O", "18h", 0.1609, 0.8391, 0.579]], "relaxed_in": "r²SCAN", "before_relaxation": {"source": "a calculated one, made by putting other elements into a structure from the Materials Project or the Crystallography Open Database and relaxing it with the learned potential PET-OMat", "space_group": "R-3m", "cell": {"a": 6.336, "c": 14.992}, "sites": [["Li", "3a", 0, 0, 0], ["Li", "9e", 0.5, 0, 0], ["In", "9d", 0.5, 0, 0.5], ["Rh", "3b", 0, 0, 0.5], ["O", "6c", 0, 0, 0.2479], ["O", "18h", 0.1601, 0.8399, 0.579]]}}, "notes_on_the_results": {"notes": ["Through its 6 O, Li1 shares edges with 6 Li and 6 In, and corners with 6 Rh. Through its 6 O, Li2 shares edges with 6 Li, 4 In and 2 Rh, and corners with 6 In. Through its 6 O, In shares edges with 6 Li, 4 In and 2 Rh, and corners with 6 Li. Through its 6 O, Rh shares edges with 6 Li and 6 In, and corners with 6 Li.", "No moments survive from a start with parallel spins.", "Whether the band gap is direct is left open, since the calculated cell is nearly 4 copies of a smaller one, whose bands it folds together."]}, "run_times": {"relaxation_and_ground_state": ["The learned potential PET-MAD, first guess at the structure, which DFT may not use (16 atoms): 12 s on 4 vCPUs (Intel Xeon).", "r²SCAN single point, 2 runs (16 atoms): 5 s (4×4×4 k-mesh, spin-polarised) and 6 s (6×6×6 k-mesh) on 4 vCPUs (AMD EPYC).", "r²SCAN relaxation (16 atoms, 4×4×4 k-mesh, 6 steps): 6 s on 4 vCPUs (AMD EPYC).", "r²SCAN single point with band energies, 3 runs (16 atoms, 4×4×4 k-mesh): from 5 s (bands at 18 k-points) to 8 s (bands at 60 k-points) on 4 vCPUs (AMD EPYC), summing to 18 s.", "Together these used 3.1 vCPU-minutes."]}}